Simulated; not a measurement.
{"film": "organosilicate glass (SiCOH) with one methyl group to three Si", "guest": "Li", "method": "Plane-wave PAW DFT in our DFT code, at Γ, in fixed periodic cells with one added atom of the guest. Many starts were proposed by a learned potential, and r²SCAN found every structure here, with a cutoff of 330 eV, coarse grids and a held total spin. Energies are single points at those structures, with a free spin and the program's search for lower electronic states, in r²SCAN, r²SCAN+rVV10 and PBEsol at 570 eV, and in HSE06 and DD-PBE0 at 510 eV. (The cutoffs are smooth, and the program's warnings quote their upper ends, 10% higher.) Another method may prefer another site, spin or path than r²SCAN's. DD-PBE0 is PBE0 with 1/ε∞ of exact exchange, here 0.48. A full shell with a wide gap was tested for a magnetic state only in r²SCAN. There is no spin–orbit coupling, and no thermal or zero-point term. A cell's highest filled and lowest empty Kohn–Sham levels are given where they lie at the guest, shifted for its images, which can put them outside the gap.", "cells": "The film is modelled by 5 periodic cells, with no surface, which were chosen from 12 for a low energy and a wide gap. Each was built from chosen groups, with no dangling bond, by Wooten, Winer and Weaire's bond switching on our own rough springs, at a chosen 1.72 g/cm³, so its chemistry is assumed, and a deposited film has more defects. The learned potential PET-MAD-S 1.6 then relaxed each, with or without a brief anneal, and kept whichever of 60 or more local disturbances lowered it, and r²SCAN+rVV10 relaxed it to zero stress. This record uses 3 of them.", "check_against_measurements": "We found no measured energy of solution or charge level to check these against. Ten ions' bonds in silica, two silicate glasses and As₂Se₃ were a mean of 3.7% from those in X-ray absorption, and mostly too long, which missed our mark of 3%. The measured ions have compensating charges nearby, which these lack, and six are in a glass of another composition.", "known_errors": "Cells scatter by a median 0.14 eV, and in 10 trials another seed's first search moved the stablest energy by a mean of 0.15 eV (each about 6% of a typical one), and at worst by 0.65 eV. In cells four times as large, 9 energies at charge +1 moved by a mean of 0.02 eV (about 1%), 16 at +2 by 0.10 eV (2%), and 10 at higher charges by 0.25 eV (5%), and at worst by 0.53 eV. About a tenth of charged sites have a potential that is centred away from the guest, and can be further off. VASP's r²SCAN, at the same structures, differed from 21 energies of solution by a mean of 0.04 eV (1.5%). A search twice as hard found a site over 0.1 eV lower for 16 of 81 charges, and ended that much higher for 3. Real films have rarer and deeper sites, and other defects, than a few small cells do, and their density may differ.", "film_alone": {"atoms_in_a_cell": {"Si": 30, "C": 10, "O": 55, "H": 30}, "density_g_per_cm3": 1.79, "r²SCAN_permittivity_at_Γ_as_a_median_of_three_cells": {"static": 3.27, "optical": 2.07}, "gap_at_Γ_eV": {"r²SCAN": 6.36, "r²SCAN+rVV10": 6.22, "PBEsol": 5.68, "HSE06": 7.25, "DD-PBE0": 10.12}}, "definitions": "An energy of solution is that of moving one atom from its own crystal (bcc Li, relaxed in each semilocal method on a dense mesh), or from the vacuum, to the lowest site found in a cell. Any electrons go to or from the middle of that method's gap. A real contact sets another Fermi level, and each eV higher adds the charge × 1 eV, so a negative energy needn't mean that the metal dissolves. A charge is the whole cell's, and needn't be the guest's oxidation state. Its images are corrected by Kumagai and Oba's scheme. Charges from 0 to +1 were tried. A learned potential relaxed over 100 starts in a cell, in its voids and its bonds, and at each charge r²SCAN relaxed the lowest few and some others. The guest replaces no atom, so a slow reaction with the film could end lower. A charge has values only if r²SCAN leaves no loose electron, hole or spin in the film in at least half of the cells, though the film's own bonds may take up or give a pair of electrons. A level under 0 or over the gap lies in a band. Two of the film's atoms count as bonded up to 0.33 Å over their covalent radii's sum, unless both are Si, Ge, B or P and they share two or more N, O or C neighbours. A bond is listed as broken or made only if their distance also changes by over 0.5 Å, and a metal's contacts with metals, Si or Ge aren't listed.", "stablest_charge_at_mid-gap": {"r²SCAN": "+1", "r²SCAN+rVV10": "+1", "PBEsol": "+1", "HSE06": "+1", "DD-PBE0": "+1"}, "its_mean_energy_of_solution_eV": {"from_its_crystal": {"r²SCAN": -1.47, "r²SCAN+rVV10": -1.56, "PBEsol": -1.41}, "from_the_free_atom": {"r²SCAN": -3.04, "r²SCAN+rVV10": -3.18, "PBEsol": -3.09, "HSE06": -3.25, "DD-PBE0": -3.58}}, "references'_moments_μB": {"the_free_atom": 1.0}, "methods_agree_on": {"the_sign_from_its_crystal": true, "the_sign_from_the_free_atom": true}, "by_charge": {"+1": {"mean_from_its_crystal_eV": {"r²SCAN": -1.47, "r²SCAN+rVV10": -1.56, "PBEsol": -1.41}, "mean_from_the_free_atom_eV": {"r²SCAN": -3.04, "r²SCAN+rVV10": -3.18, "PBEsol": -3.09, "HSE06": -3.25, "DD-PBE0": -3.58}, "r²SCAN_lowest_sites": {"cell 1": {"from_its_crystal_eV": -1.46, "charge_correction_in_that_eV": 0.47, "film's_bonds_changed": "none", "neighbours_Å": "O 1.91, O 1.92, O 2.03, O 2.04", "guest's_Bader_charge_e": 0.91, "cell's_moment_μB": 0, "atoms_within_3.6_Å_of_the_guest_xyz": "O 1.60 -0.86 0.58; O -1.27 0.97 -1.05; O -0.44 -1.33 -1.48; O 1.38 1.50 0.04; Si -1.24 -0.15 -2.26; Si 2.50 0.49 0.64; Si 1.83 -2.48 0.74; Si -1.63 2.60 -1.06; O 0.64 -3.19 -0.08; Si 1.04 3.10 0.16; Si -0.38 -2.98 -1.34; O -0.21 3.37 -0.83; O -0.45 0.41 -3.52"}, "cell 2": {"from_its_crystal_eV": -1.51, "charge_correction_in_that_eV": 0.47, "film's_bonds_changed": "none", "neighbours_Å": "O 2.00, O 2.07, O 2.09, O 2.14", "guest's_Bader_charge_e": 0.92, "cell's_moment_μB": 0, "atoms_within_3.6_Å_of_the_guest_xyz": "O 1.17 -1.59 -0.32; O -1.59 -0.95 0.94; O 1.57 0.67 -1.20; O -1.38 -0.53 -1.54; O 0.32 1.21 2.34; Si 2.42 -0.73 -0.96; Si -2.54 -0.88 -0.42; Si -1.13 -1.99 2.15; Si 1.21 1.64 -2.49; Si 0.84 -3.12 0.16; Si -0.98 -0.33 -3.12; O -0.12 1.04 -3.18; O 0.03 -2.97 1.55; O -1.32 2.87 1.18; O -0.45 -1.09 3.32; Si -0.10 2.79 2.21; O -3.56 0.38 -0.35"}, "cell 3": {"from_its_crystal_eV": -1.43, "charge_correction_in_that_eV": 0.49, "film's_bonds_changed": "none", "neighbours_Å": "O 1.98, O 2.08, O 2.13, O 2.16", "guest's_Bader_charge_e": 0.92, "cell's_moment_μB": 0, "atoms_within_3.6_Å_of_the_guest_xyz": "O 0.68 -1.52 1.08; O 1.98 -0.28 -0.60; O -1.72 0.19 -1.25; O -1.70 0.44 1.25; H 0.37 -1.98 -1.81; Si 2.23 -1.48 0.53; Si -2.68 0.73 -0.04; Si -1.91 -1.17 -2.21; C -0.24 -1.77 -2.69; Si -0.05 -2.34 2.29; H -0.06 3.15 -1.11; Si -2.12 -0.26 2.69; O -0.89 -1.21 3.09; H 0.31 -1.07 -3.32; Si 3.27 0.40 -1.40"}}}}, "charges_with_no_value": {"0": "In r²SCAN an electron lies in the film, away from the guest, in most or all of the cells."}, "run_times": ["the guest's starting places, by geometry alone, 3 runs: 14 s each on 4 vCPUs (Intel Xeon).", "relaxations with a learned potential, and not DFT, 12 runs (126 atoms): 5 to 26 s each on one shared H100.", "relaxations at each charge, in r²SCAN at the searches' cutoff, in our DFT code, 3 runs (126 atoms): 509 to 855 s each on 8 vCPUs (AMD EPYC).", "single points in r²SCAN, then r²SCAN+rVV10, then PBEsol, with the search for lower states, in our DFT code, 6 runs (125 to 126 atoms): 50 to 222 s each on 8 vCPUs (AMD EPYC, Intel Xeon).", "single points in HSE06, then DD-PBE0, with the search for lower states, in our DFT code, 6 runs (125 to 126 atoms): 13 to 23 s each on one H200.", "relaxations of the film with the guest taken out, in r²SCAN at the searches' cutoff, in our DFT code, 3 runs (125 atoms): 46 to 132 s each on 4 vCPUs (AMD EPYC).", "the free atom in r²SCAN, in our DFT code (1 atoms): 29 s on 8 vCPUs (AMD EPYC).", "the free atom in r²SCAN+rVV10, in our DFT code (1 atoms): 35 s on 8 vCPUs (AMD EPYC).", "the free atom in PBEsol, in our DFT code (1 atoms): 17 s on 8 vCPUs (AMD EPYC).", "the free atom in HSE06, in our DFT code (1 atoms): 22 s on 8 vCPUs (AMD EPYC).", "the free atom in DD-PBE0, in our DFT code (1 atoms): 27 s on 8 vCPUs (AMD EPYC).", "the guest's own crystal, relaxed in r²SCAN, in our DFT code (1 atoms): 8 s on 8 vCPUs (AMD EPYC).", "the guest's own crystal, relaxed in r²SCAN+rVV10, in our DFT code (1 atoms): 10 s on 8 vCPUs (AMD EPYC).", "the guest's own crystal, relaxed in PBEsol, in our DFT code (1 atoms): 7 s on 8 vCPUs (AMD EPYC)."]}